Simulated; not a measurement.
{"material": "amorphous Si₆₀B₃₄P₆ oxide", "family": "silicate glasses and oxynitrides", "design": {"base": "Si", "second": "B", "second_percent": 34, "third": "P", "third_percent": 6, "fourth": null, "fourth_percent": 0, "nitrogen": 0}, "nominal_atomic_percent": {"B": 11.89, "O": 65.03, "P": 2.1, "Si": 20.98}, "method": "One cell of this glass, which learned potentials quenched from the melt and DFT then relaxed. One cell's values scatter about the glass's. Springs kept the hot anions from pairing. So fast a quench leaves more disorder than a real glass has, and the composition may really crystallise or unmix. VASP then calculated the cells in r²SCAN+rVV10 at one k-point, without spin. A cell counts as relaxed if no force is over 0.15 eV/Å. A learned potential proposes how the ions follow a strain or a field, and directions in which it slides are pinned. That can leave one cell's modulus a fifth too high. The moduli are Voigt's averages, an upper bound. Neighbours are counted within 1.32 times the cation's usual distance to its three nearest anions, and their means are over the cations. The mean bond length averages each kind of bond's median. The formation energy is from the elements' crystals and molecules, whose runs had their own cutoff and k-meshes, with no correction. The electrons' responses are plain r²SCAN's. The spectrum is of independent electrons on a finer mesh, with the empty bands raised by HSE06's shift. Tauc's line is fitted where α is 30,000 to 200,000 per cm, and no gap is given where it ends well below the cells' lowest transitions. The index is at 633 nm, from ε∞ in a finite field, with that spectrum's dispersion.", "check_against_measurements": {"summary": "Against measurements on dense films and bulk glasses of oxides and oxynitrides, this method's mean error, and its root-mean-square error in a change, were: density 1% low and 5% (45 cases); Young's modulus 18% low and 21% (29 cases); index 1% high and 3% (34 cases); dielectric constant κ 3% low and 37% (76 cases); Tauc gap 13% low and 23% (31 cases, and 1 with no value). Over amorphous materials of all sorts, they were 1% high and 2% for 50 bond lengths, and 1% high and 13% for 53 coordination numbers. No formation energy or thermal conductivity was compared.", "properties": {"density": {"bar": "met", "least_change_taken_as_resolved": "12%"}, "Young's modulus": {"bar": "missed, with an error in a change of 21% (23% among films), against a bar of 11% and 64% for predicting no change", "least_change_taken_as_resolved": "26%"}, "refractive index": {"bar": "missed, with an error in a change of 4.1% among films, against a bar of 3.5% and 19% for predicting no change", "least_change_taken_as_resolved": "7%"}, "dielectric constant κ": {"bar": "missed, with an error in a change of 37% (45% among films), against a bar of 15% and 90% for predicting no change", "least_change_taken_as_resolved": "45%"}, "Tauc gap": {"bar": "missed, with an error in a change of 23%, against a bar of 9% and 39% for predicting no change", "least_change_taken_as_resolved": "26%"}, "mean bond length": {"bar": "missed, with an error in a change of 2.7% among films, against a bar of 2% and 22% for predicting no change", "least_change_taken_as_resolved": "4%"}, "mean coordination number": {"bar": "missed, with an error in a change of 13% (15% among films), against a bar of 10% and 69% for predicting no change", "least_change_taken_as_resolved": "17%"}}}, "atoms_in_the_cell": {"B": 12, "O": 65, "P": 2, "Si": 21}, "density_g_per_cm3": 2.008, "youngs_modulus_gpa": 33.93, "mean_coordination": 3.657, "mean_bond_length_angstrom": 1.541, "formation_energy_ev_per_atom": -2.797, "static_dielectric_constant": 3.513, "refractive_index": 1.44, "tauc_gap_ev": 8.43, "bulk_modulus_gpa": 22.256, "shear_modulus_gpa": 13.616, "electronic_dielectric_constant": 2.052, "hse06_gap_between_levels_at_gamma_ev": 6.886, "failures": [], "structure_from_the_learned_potential": {"cubic_cell_side_angstrom": 11.442, "positions_angstrom": {"B": [[11.191, 10.044, 10.177], [4.978, 0.209, 7.366], [8.856, 10.189, 2.75], [4.35, 4.717, 8.995], [2.614, 9.423, 2.202], [4.557, 1.841, 2.944], [10.62, 0.782, 10.702], [4.495, 9.896, 9.24], [8.379, 7.243, 8.962], [1.084, 2.371, 1.203], [6.23, 7.53, 5.357], [6.564, 8.515, 9.887]], "O": [[4.709, 4.815, 7.686], [5.804, 10.742, 3.582], [5.523, 8.447, 4.669], [0.1, 1.182, 9.735], [7.405, 7.0, 4.882], [1.765, 1.731, 0.214], [1.459, 6.679, 9.273], [10.979, 3.537, 6.208], [1.473, 4.921, 4.95], [10.628, 10.924, 11.077], [7.206, 8.568, 11.089], [0.965, 1.76, 2.426], [9.802, 9.383, 6.442], [1.32, 2.337, 4.753], [4.466, 3.511, 9.618], [9.067, 3.271, 1.788], [8.999, 5.326, 6.263], [9.368, 9.422, 3.765], [4.963, 1.459, 7.928], [8.387, 3.776, 10.751], [2.262, 0.12, 3.903], [10.904, 3.981, 3.608], [5.428, 1.78, 3.991], [11.246, 7.081, 3.483], [0.894, 9.383, 10.476], [4.905, 10.516, 8.107], [7.253, 8.014, 8.829], [2.958, 7.846, 11.084], [7.528, 0.51, 5.176], [3.897, 5.786, 9.718], [9.058, 2.353, 4.263], [5.99, 8.656, 2.018], [5.283, 8.955, 9.815], [3.267, 10.147, 9.79], [4.869, 1.488, 1.678], [1.398, 8.826, 2.505], [9.797, 1.661, 11.309], [6.478, 4.684, 5.687], [7.214, 1.841, 0.548], [0.379, 9.243, 4.722], [11.367, 5.776, 7.349], [5.115, 0.07, 6.026], [0.48, 8.302, 7.487], [2.368, 6.557, 6.853], [5.066, 1.16, 10.554], [3.999, 5.507, 5.178], [8.354, 4.811, 3.77], [6.238, 10.857, 0.612], [2.74, 1.574, 9.232], [9.688, 4.124, 8.493], [3.27, 2.346, 3.175], [10.507, 9.896, 9.005], [3.659, 9.255, 3.032], [2.709, 10.033, 0.975], [5.665, 7.014, 6.504], [0.455, 3.555, 0.992], [10.642, 5.179, 10.752], [1.142, 3.595, 9.881], [8.407, 9.602, 1.623], [8.76, 0.115, 2.875], [9.535, 7.58, 8.339], [2.146, 7.425, 4.424], [10.209, 0.062, 5.045], [1.817, 5.541, 0.052], [8.332, 6.089, 9.682]], "P": [[1.987, 1.519, 3.596], [0.848, 8.057, 3.765]], "Si": [[2.442, 9.376, 10.959], [10.33, 9.874, 4.996], [6.945, 9.445, 0.973], [4.33, 1.926, 9.343], [8.61, 2.612, 0.399], [0.624, 4.517, 11.129], [1.058, 6.824, 7.741], [9.354, 3.628, 3.32], [8.909, 0.778, 4.366], [10.234, 4.682, 7.08], [5.974, 0.431, 4.725], [5.863, 0.973, 0.505], [7.83, 5.445, 5.154], [0.43, 3.712, 4.865], [1.448, 2.012, 10.068], [2.588, 6.45, 10.395], [2.497, 6.091, 5.312], [5.191, 5.471, 6.305], [5.235, 9.256, 3.314], [9.291, 4.805, 9.913], [10.427, 8.816, 7.81]]}}, "structure_relaxed_by_dft": {"cubic_cell_side_angstrom": 11.464, "positions_angstrom": {"B": [[11.196, 10.058, 10.201], [4.994, 0.216, 7.384], [8.873, 10.214, 2.749], [4.351, 4.734, 9.015], [2.623, 9.45, 2.208], [4.559, 1.83, 2.939], [10.638, 0.777, 10.741], [4.489, 9.908, 9.254], [8.386, 7.237, 8.968], [1.08, 2.356, 1.214], [6.249, 7.551, 5.363], [6.563, 8.517, 9.903]], "O": [[4.721, 4.847, 7.708], [5.83, 10.761, 3.595], [5.541, 8.449, 4.651], [0.107, 1.158, 9.773], [7.438, 7.022, 4.917], [1.759, 1.709, 0.226], [1.456, 6.691, 9.296], [11.006, 3.556, 6.202], [1.479, 4.945, 4.95], [10.611, 10.934, 11.097], [7.215, 8.596, 11.1], [0.949, 1.735, 2.436], [9.835, 9.414, 6.445], [1.33, 2.364, 4.741], [4.462, 3.52, 9.627], [9.078, 3.299, 1.79], [9.018, 5.335, 6.294], [9.392, 9.451, 3.769], [4.97, 1.47, 7.943], [8.415, 3.76, 10.761], [2.244, 0.126, 3.935], [10.934, 4.004, 3.599], [5.408, 1.771, 4.007], [11.283, 7.104, 3.481], [0.886, 9.415, 10.509], [4.898, 10.552, 8.134], [7.241, 7.984, 8.851], [2.943, 7.861, 11.112], [7.551, 0.534, 5.164], [3.889, 5.799, 9.742], [9.1, 2.364, 4.255], [5.984, 8.684, 2.009], [5.285, 8.968, 9.824], [3.263, 10.157, 9.814], [4.901, 1.484, 1.68], [1.407, 8.848, 2.518], [9.85, 1.679, 11.365], [6.492, 4.716, 5.709], [7.249, 1.827, 0.549], [0.383, 9.261, 4.722], [11.384, 5.781, 7.382], [5.156, 0.07, 6.046], [0.469, 8.308, 7.5], [2.358, 6.57, 6.866], [5.096, 1.179, 10.568], [4.006, 5.536, 5.198], [8.378, 4.822, 3.796], [6.247, 10.876, 0.602], [2.753, 1.566, 9.268], [9.722, 4.106, 8.506], [3.255, 2.32, 3.144], [10.522, 9.902, 9.021], [3.666, 9.305, 3.045], [2.714, 10.053, 0.977], [5.67, 7.042, 6.511], [0.474, 3.554, 1.007], [10.669, 5.166, 10.765], [1.152, 3.582, 9.919], [8.406, 9.618, 1.633], [8.785, 0.123, 2.871], [9.528, 7.608, 8.335], [2.149, 7.454, 4.437], [10.238, 0.07, 5.041], [1.817, 5.547, 0.055], [8.371, 6.08, 9.683]], "P": [[1.976, 1.518, 3.599], [0.857, 8.08, 3.771]], "Si": [[2.434, 9.394, 10.984], [10.358, 9.901, 4.998], [6.951, 9.464, 0.968], [4.34, 1.933, 9.362], [8.637, 2.613, 0.409], [0.628, 4.514, 11.162], [1.052, 6.834, 7.763], [9.38, 3.65, 3.321], [8.939, 0.791, 4.359], [10.258, 4.683, 7.096], [5.992, 0.434, 4.734], [5.886, 0.974, 0.5], [7.855, 5.462, 5.179], [0.436, 3.737, 4.86], [1.454, 1.995, 10.098], [2.583, 6.463, 10.42], [2.5, 6.115, 5.323], [5.198, 5.497, 6.325], [5.243, 9.283, 3.317], [9.319, 4.791, 9.925], [10.439, 8.832, 7.819]]}}, "run_times": ["melt and quench on the learned potential PET-MAD-S 1.6 (with VASP's single points, to correct its pressure), 6 runs (100 atoms): 6,182 to 6,832 s each on 4 vCPUs (AMD EPYC).", "r²SCAN+rVV10 relaxation in VASP, 6 runs (100 atoms): 322 to 499 s each on 16 vCPUs (AMD EPYC).", "r²SCAN response to a field in VASP, 4 runs (100 atoms): 1,145 to 1,957 s each on 16 vCPUs (AMD EPYC).", "r²SCAN+rVV10 force constants in VASP, 4 runs (100 atoms): 350 to 1,058 s each on 16 vCPUs (AMD EPYC, Intel Xeon).", "r²SCAN+rVV10 elastic constants in VASP, 5 runs (100 atoms): 1,017 to 1,250 s each on 16 vCPUs (AMD EPYC).", "HSE06 levels in VASP, 4 runs (100 atoms): 109 to 164 s each on 16 vCPUs (AMD EPYC, Intel Xeon).", "r²SCAN optical spectrum in VASP, 4 runs (100 atoms): 325 to 1,062 s each on 16 vCPUs (AMD EPYC, Intel Xeon).", "r²SCAN response to a field in VASP (again, by damped steps, as the Born charges had missed their sum rule), 3 runs (100 atoms): 1,263 to 2,588 s each on 16 vCPUs (AMD EPYC, Intel Xeon).", "r²SCAN+rVV10 elastic constants in VASP, with no result: 1,216 s on 16 vCPUs (AMD EPYC)."]}